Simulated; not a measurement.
{"material": "Rh(001) on CaWO₄(112) (scheelite structure)", "family": "metal films on oxides and halides", "design": {"metal": "Rh(001)", "substrate": "CaWO4(112)"}, "interface": "Rh(001) on CaWO₄(112) (scheelite structure)", "metal_structure": "fcc", "model": "A clean film on a clean face, at 0 K. It is strained to a common cell with at least six of its atoms to a layer, and never to a smaller one or a multiple of that, even where the two lattices match, so it usually meets the face at many different sites. The work of adhesion is the work to part them, or twice the metal's surface energy if that is less. The contact angle follows from it by the Young–Dupré equation.", "method": "r²SCAN+rVV10 with PAW at 450 eV, in the DFT code. The learned potential PET-MAD searched for the face's reconstruction and the film's placing, and DFT relaxed the lowest that it found, with the ceramic's lower half held and the film's outer layers rigid. There is no dipole correction. Each material's crystal and surface energy, and an insulator's band edges, were calculated once beforehand, and aren't among this design's timed runs.", "check_against_measurements": {"summary": "The work of adhesion was compared with published wetting, mostly read at second hand (Harding 1970, Ogino 1973, Li 1992, Gladkikh 2015, and others). Nearly all is of liquid drops, whose works were divided by 0.78, the median ratio of the liquids' measured tensions to the calculated surface energies. On 46 pairs, changes were 0.73 J/m² off, against 0.84 for predicting none, but changes of substrate alone were no better than predicting none, and Fe, Co and Ni on silica came out about 1 J/m² too low. So the least change is supported only for a change of metal. A single contact angle, fitted to all pairs, does better, at 0.60. Pairs that reacted in the laboratory were left out, though some are allowed here, such as Ti on MgO. The angle was not scored, and the height and the barrier are unchecked. Three pairs that were found later, on Y₂O₃ and BaTiO₃, were missed by 0.4 to 0.6 J/m², and leave those figures nearly as they are. Only 16 of the listed crystals were compared, so the rest are unchecked, as are films of Sb, Bi and compounds.", "properties": {"work of adhesion": {"bar": "missed, with an error in a change of 0.73 J/m² where at most 0.45 was allowed, and 73% of signs right where 80% were needed", "least_change_taken_as_resolved": "0.8 J/m²"}}, "failed": {"a work of adhesion's change between two substrates": "an error in a change of 0.68 J/m², against a bar of 0.45 and 0.60 for predicting no change"}}, "known_limit": "The work to part is the strained film's, while the metal's surface energy is the unstrained one. The contact angle, the cap on the work of adhesion and any interface energy therefore mix the two, and may be biased where the strain changes the film's area by over 5%, as it does in this cell. The size of that bias wasn't calculated.", "warnings": ["There is no Hubbard U, and no spin unless the metal is a magnet, so electrons that pass to the oxide's cations are poorly described."], "work_of_adhesion_J_per_m2": 1.01, "work_to_part_J_per_m2": 1.01, "work_to_part_before_sides_relax_J_per_m2": 1.31, "work_to_part_by_PET_MAD_J_per_m2": 0.51, "given_back_as_sides_relax_J_per_m2": {"film": 0.07, "ceramic": 0.23}, "contact_angle_degrees": 132, "metal_surface_energy_J_per_m2": 3.08, "ceramic_surface_energy_mean_of_both_faces_J_per_m2": 0.85, "first_layer_above_highest_ceramic_atom_angstrom": 1.4, "first_layer_to_nearest_ceramic_atom": {"Rh–O": {"least_angstrom": 2.06, "mean_angstrom": 2.59, "film_atoms": 19, "film_atoms_near_the_least": 10, "near_means_within_angstrom": 0.35}, "Rh–Ca": {"least_angstrom": 3.03, "mean_angstrom": 3.55, "film_atoms": 19, "film_atoms_near_the_least": 5, "near_means_within_angstrom": 0.35}, "Rh–W": {"least_angstrom": 2.99, "mean_angstrom": 3.74, "film_atoms": 19, "film_atoms_near_the_least": 4, "near_means_within_angstrom": 0.35}}, "in_the_top_angstrom_of_a_cell_of_the_bare_face": "2 O", "area_angstrom2": 149.0, "film_principal_strains": [0.0682, 0.023], "angle_as_laid_between_film_shortest_in_plane_bond_and_face_shortest_repeat_degrees": 7.8, "k_mesh": [3, 2, 1], "electron_barrier_with_HSE06_edges_eV": 1.68, "ceramic_HSE06_gap_on_its_mesh_eV": 5.69, "barrier_range_over_the_middle_atoms_eV": 0.55, "barrier_definition": "The bulk's HSE06 conduction edge, lined up on the electrostatic potential at the slab's middle atoms, less the slab's r²SCAN+rVV10 Fermi level. The range is the span of those atoms' line-ups. That span is between single sites of a thin, relaxed slab, and isn't the mean's error. In 173 test designs the innermost atoms alone moved the mean by at most about 0.25 eV.", "bulk_HSE06_and_r2SCAN_edges_seconds_on_16_CPUs": 57, "crystals": ["CaWO₄ is indexed in I41/a, with a = 5.217 Å, c = 11.261 Å, as DFT relaxed it. It started from the Crystallography Open Database's entry 9009627, which PET-MAD relaxed first."], "structure_relaxed_by_PET_MAD": {"cell_angstrom": [[-7.377, 6.731, 0.0], [-7.377, -13.463, 0.0], [0.0, 0.0, 27.442]], "elements": ["O", "O", "O", "O", "O", "O", "O", "O", "O", "O", "O", "O", "Ca", "Ca", "Ca", "W", "W", "W", "Ca", "Ca", "Ca", "W", "W", "W", "O", "O", "O", "O", "O", "O", "O", "O", "O", "O", "O", "O", "O", "O", "O", "O", "O", "O", "O", "O", "O", "O", "O", "O", "Ca", "Ca", "Ca", "Ca", "Ca", "Ca", "W", "W", "W", "W", "W", "W", "O", "O", "O", "O", "O", "O", "O", "O", "O", "O", "O", "O", "O", "O", "O", "O", "O", "O", "O", "O", "O", "O", "O", "O", "Ca", "Ca", "Ca", "Ca", "Ca", "Ca", "W", "W", "W", "W", "W", "W", "O", "O", "O", "O", "O", "O", "O", "O", "O", "O", "O", "O", "Rh", "Rh", "Rh", "Rh", "Rh", "Rh", "Rh", "Rh", "Rh", "Rh", "Rh", "Rh", "Rh", "Rh", "Rh", "Rh", "Rh", "Rh", "Rh", "Rh", "Rh", "Rh", "Rh", "Rh", "Rh", "Rh", "Rh", "Rh", "Rh", "Rh", "Rh", "Rh", "Rh", "Rh", "Rh", "Rh", "Rh", "Rh", "Rh", "Rh", "Rh", "Rh", "Rh", "Rh", "Rh", "Rh", "Rh", "Rh", "Rh", "Rh", "Rh", "Rh", "Rh", "Rh", "Rh", "Rh", "Rh", "Rh", "Rh", "Rh", "Rh", "Rh", "Rh", "Rh", "Rh", "Rh", "Rh", "Rh", "Rh", "Rh", "Rh", "Rh", "Rh", "Rh", "Rh", "Rh"], "positions_angstrom": [[-9.117, -0.855, 5.5], [-9.117, -7.587, 5.5], [-1.74, -0.855, 5.5], [-8.802, -4.587, 6.403], [-8.802, -11.318, 6.403], [-8.802, 2.145, 6.403], [-7.004, -9.097, 6.609], [-7.004, 4.365, 6.609], [-7.004, -2.366, 6.609], [-13.227, -4.973, 6.784], [-5.85, 1.758, 6.784], [-5.85, -4.973, 6.784], [-10.98, -4.145, 7.294], [-3.603, 2.586, 7.294], [-3.603, -4.145, 7.294], [-7.329, -4.004, 7.193], [-7.329, -10.735, 7.193], [-7.329, 2.727, 7.193], [-5.668, -7.294, 7.32], [-13.045, -7.294, 7.32], [-5.668, -0.562, 7.32], [-9.269, -0.667, 7.193], [-9.269, -7.398, 7.193], [-1.892, -0.667, 7.193], [-10.798, -6.436, 7.413], [-3.421, 0.295, 7.413], [-10.798, 0.295, 7.413], [-9.688, -2.28, 7.883], [-9.688, -9.012, 7.883], [-2.31, -2.28, 7.883], [-7.765, 0.026, 7.971], [-7.765, -6.705, 7.971], [-0.388, 0.026, 7.971], [-5.164, -9.42, 8.538], [-5.164, 4.043, 8.538], [-5.164, -2.688, 8.538], [-7.637, -4.003, 8.974], [-7.637, -10.734, 8.974], [-7.637, 2.728, 8.974], [-12.547, -6.694, 9.501], [-5.17, 0.037, 9.501], [-5.17, -6.694, 9.501], [-10.751, -4.445, 9.596], [-3.374, 2.286, 9.596], [-3.374, -4.445, 9.596], [-9.6, -0.321, 10.017], [-9.6, -7.052, 10.017], [-2.223, -0.321, 10.017], [-9.222, -2.698, 10.288], [-9.222, -9.43, 10.288], [-1.844, -2.698, 10.288], [-7.377, -6.064, 10.288], [-7.377, -12.795, 10.288], [-7.377, 0.667, 10.288], [-5.533, -9.43, 10.288], [-5.533, 4.033, 10.288], [-5.533, -2.698, 10.288], [-11.066, -6.064, 10.288], [-3.689, 0.667, 10.288], [-3.689, -6.064, 10.288], [-6.992, -8.434, 10.698], [-6.985, 5.024, 10.693], [-6.986, -1.699, 10.669], [-13.191, -4.309, 10.995], [-5.844, 2.442, 11.034], [-5.843, -4.302, 11.013], [-11.429, -2.082, 11.074], [-11.47, -8.806, 11.131], [-4.065, -2.096, 11.107], [-8.868, -4.785, 11.717], [-8.943, -11.457, 11.606], [-8.872, 2.047, 11.644], [-11.37, -6.079, 12.06], [-4.046, 0.649, 12.041], [-4.028, -6.076, 12.045], [-8.83, -2.092, 12.576], [-8.894, -8.742, 12.567], [-1.48, -1.995, 12.647], [-14.26, -6.418, 12.584], [-6.871, 0.254, 12.648], [-6.905, -6.51, 12.721], [-5.768, -9.129, 13.084], [-5.862, 4.434, 13.298], [-5.816, -2.364, 13.148], [-12.927, -4.671, 13.435], [-5.569, 2.113, 13.398], [-5.55, -4.694, 13.4], [-10.96, -1.493, 13.381], [-10.998, -8.107, 13.436], [-3.606, -1.439, 13.406], [-9.212, -4.751, 13.474], [-9.288, -11.391, 13.362], [-9.259, 1.934, 13.389], [-7.31, -1.376, 13.237], [-7.295, -8.181, 13.21], [-7.331, 5.465, 13.275], [-10.713, -3.794, 13.719], [-3.394, 3.039, 13.668], [-3.367, -3.843, 13.756], [-9.518, -6.379, 14.165], [-2.247, 0.45, 13.98], [-9.477, 0.238, 13.821], [-7.741, -4.103, 14.268], [-7.779, -10.796, 14.114], [-7.818, 2.509, 14.285], [-7.443, -8.115, 14.969], [-7.541, 5.874, 14.982], [-7.476, -1.213, 14.998], [-15.426, -8.792, 16.586], [-18.12, -8.378, 16.585], [-14.956, -5.914, 16.498], [-17.759, -5.555, 16.479], [-20.409, -5.182, 16.553], [-11.885, -3.398, 16.499], [-14.594, -3.059, 16.474], [-17.364, -2.709, 16.53], [-12.63, -9.111, 16.541], [-11.53, -0.58, 16.542], [-14.167, -0.128, 16.519], [-17.015, 0.144, 16.425], [-12.279, -6.237, 16.495], [-15.759, -11.565, 16.461], [-11.139, 2.249, 16.461], [-13.821, 2.605, 16.486], [-16.594, 2.955, 16.535], [-13.337, 5.46, 16.486], [-8.903, -0.942, 16.505], [-14.218, -10.321, 18.27], [-16.937, -9.998, 18.24], [-13.809, -7.478, 18.261], [-16.571, -7.1, 18.272], [-19.298, -6.794, 18.267], [-10.741, -5.008, 18.245], [-13.475, -4.616, 18.206], [-16.151, -4.336, 18.204], [-18.86, -3.969, 18.251], [-10.344, -2.159, 18.26], [-13.069, -1.847, 18.254], [-15.808, -1.443, 18.229], [-18.485, -1.078, 18.249], [-7.244, 0.314, 18.25], [-9.936, 0.714, 18.212], [-12.696, 1.055, 18.23], [-15.403, 1.36, 18.25], [-12.312, 3.821, 18.245], [-15.013, 4.22, 18.247], [-15.395, -8.725, 20.048], [-18.113, -8.371, 20.048], [-15.007, -5.891, 20.048], [-17.725, -5.537, 20.048], [-20.443, -5.182, 20.048], [-11.9, -3.411, 20.048], [-14.618, -3.057, 20.048], [-17.336, -2.702, 20.048], [-12.677, -9.079, 20.048], [-11.512, -0.577, 20.048], [-14.23, -0.222, 20.048], [-16.948, 0.132, 20.048], [-12.289, -6.245, 20.048], [-15.783, -11.559, 20.048], [-11.124, 2.258, 20.048], [-13.842, 2.612, 20.048], [-16.56, 2.966, 20.048], [-13.454, 5.446, 20.048], [-8.794, -0.931, 20.048], [-14.23, -10.319, 21.942], [-16.948, -9.965, 21.942], [-13.842, -7.485, 21.942], [-16.56, -7.131, 21.942], [-19.278, -6.777, 21.942], [-10.736, -5.005, 21.942], [-13.454, -4.651, 21.942], [-16.172, -4.297, 21.942], [-18.89, -3.942, 21.942], [-10.347, -2.171, 21.942], [-13.065, -1.817, 21.942], [-15.783, -1.462, 21.942], [-18.501, -1.108, 21.942], [-7.241, 0.309, 21.942], [-9.959, 0.663, 21.942], [-12.677, 1.018, 21.942], [-15.395, 1.372, 21.942], [-12.289, 3.852, 21.942], [-15.007, 4.206, 21.942]]}, "structure_relaxed_by_DFT": {"cell_angstrom": [[-7.377, 6.731, 0.0], [-7.377, -13.463, 0.0], [0.0, 0.0, 27.442]], "elements": ["O", "O", "O", "O", "O", "O", "O", "O", "O", "O", "O", "O", "Ca", "Ca", "Ca", "W", "W", "W", "Ca", "Ca", "Ca", "W", "W", "W", "O", "O", "O", "O", "O", "O", "O", "O", "O", "O", "O", "O", "O", "O", "O", "O", "O", "O", "O", "O", "O", "O", "O", "O", "Ca", "Ca", "Ca", "Ca", "Ca", "Ca", "W", "W", "W", "W", "W", "W", "O", "O", "O", "O", "O", "O", "O", "O", "O", "O", "O", "O", "O", "O", "O", "O", "O", "O", "O", "O", "O", "O", "O", "O", "Ca", "Ca", "Ca", "Ca", "Ca", "Ca", "W", "W", "W", "W", "W", "W", "O", "O", "O", "O", "O", "O", "O", "O", "O", "O", "O", "O", "Rh", "Rh", "Rh", "Rh", "Rh", "Rh", "Rh", "Rh", "Rh", "Rh", "Rh", "Rh", "Rh", "Rh", "Rh", "Rh", "Rh", "Rh", "Rh", "Rh", "Rh", "Rh", "Rh", "Rh", "Rh", "Rh", "Rh", "Rh", "Rh", "Rh", "Rh", "Rh", "Rh", "Rh", "Rh", "Rh", "Rh", "Rh", "Rh", "Rh", "Rh", "Rh", "Rh", "Rh", "Rh", "Rh", "Rh", "Rh", "Rh", "Rh", "Rh", "Rh", "Rh", "Rh", "Rh", "Rh", "Rh", "Rh", "Rh", "Rh", "Rh", "Rh", "Rh", "Rh", "Rh", "Rh", "Rh", "Rh", "Rh", "Rh", "Rh", "Rh", "Rh", "Rh", "Rh", "Rh"], "positions_angstrom": [[-9.117, -0.855, 5.5], [-9.117, -7.587, 5.5], [-1.74, -0.855, 5.5], [-8.802, -4.587, 6.403], [-8.802, -11.318, 6.403], [-8.802, 2.145, 6.403], [-7.004, -9.097, 6.609], [-7.004, 4.365, 6.609], [-7.004, -2.366, 6.609], [-13.227, -4.973, 6.784], [-5.85, 1.758, 6.784], [-5.85, -4.973, 6.784], [-10.98, -4.145, 7.294], [-3.603, 2.586, 7.294], [-3.603, -4.145, 7.294], [-7.329, -4.004, 7.193], [-7.329, -10.735, 7.193], [-7.329, 2.727, 7.193], [-5.668, -7.294, 7.32], [-13.045, -7.294, 7.32], [-5.668, -0.562, 7.32], [-9.269, -0.667, 7.193], [-9.269, -7.398, 7.193], [-1.892, -0.667, 7.193], [-10.798, -6.436, 7.413], [-3.421, 0.295, 7.413], [-10.798, 0.295, 7.413], [-9.688, -2.28, 7.883], [-9.688, -9.012, 7.883], [-2.31, -2.28, 7.883], [-7.765, 0.026, 7.971], [-7.765, -6.705, 7.971], [-0.388, 0.026, 7.971], [-5.164, -9.42, 8.538], [-5.164, 4.043, 8.538], [-5.164, -2.688, 8.538], [-7.637, -4.003, 8.974], [-7.637, -10.734, 8.974], [-7.637, 2.728, 8.974], [-12.547, -6.694, 9.501], [-5.17, 0.037, 9.501], [-5.17, -6.694, 9.501], [-10.751, -4.445, 9.596], [-3.374, 2.286, 9.596], [-3.374, -4.445, 9.596], [-9.6, -0.321, 10.017], [-9.6, -7.052, 10.017], [-2.223, -0.321, 10.017], [-9.222, -2.698, 10.288], [-9.222, -9.43, 10.288], [-1.844, -2.698, 10.288], [-7.377, -6.064, 10.288], [-7.377, -12.795, 10.288], [-7.377, 0.667, 10.288], [-5.533, -9.43, 10.288], [-5.533, 4.033, 10.288], [-5.533, -2.698, 10.288], [-11.066, -6.064, 10.288], [-3.689, 0.667, 10.288], [-3.689, -6.064, 10.288], [-7.017, -8.436, 10.624], [-7.003, 5.01, 10.684], [-7.016, -1.711, 10.623], [-13.172, -4.333, 10.94], [-5.816, 2.423, 10.996], [-5.808, -4.332, 10.951], [-11.419, -2.046, 11.03], [-11.469, -8.777, 11.099], [-4.055, -2.077, 11.074], [-8.865, -4.764, 11.684], [-8.962, -11.492, 11.588], [-8.906, 2.06, 11.615], [-11.378, -6.075, 12.048], [-4.033, 0.645, 12.037], [-3.987, -6.044, 12.055], [-8.846, -2.205, 12.554], [-8.904, -8.758, 12.509], [-1.54, -1.969, 12.615], [-14.294, -6.425, 12.525], [-6.85, 0.224, 12.552], [-6.894, -6.499, 12.602], [-5.797, -9.154, 12.921], [-5.883, 4.407, 13.233], [-5.846, -2.418, 12.992], [-12.96, -4.696, 13.403], [-5.567, 2.075, 13.391], [-5.577, -4.719, 13.367], [-10.987, -1.513, 13.36], [-11.014, -8.087, 13.405], [-3.644, -1.44, 13.414], [-9.241, -4.698, 13.444], [-9.322, -11.344, 13.344], [-9.292, 1.839, 13.359], [-7.324, -1.403, 13.137], [-7.296, -8.169, 13.102], [-7.349, 5.443, 13.205], [-10.8, -3.815, 13.661], [-3.431, 3.096, 13.554], [-3.397, -3.948, 13.85], [-9.475, -6.373, 14.041], [-2.369, 0.544, 14.078], [-9.355, 0.099, 13.68], [-7.767, -4.093, 14.325], [-7.788, -10.765, 14.088], [-7.809, 2.445, 14.18], [-7.417, -8.107, 14.861], [-7.569, 5.976, 14.882], [-7.391, -1.262, 14.908], [-15.348, -8.875, 16.352], [-18.02, -8.41, 16.426], [-14.827, -5.885, 16.314], [-17.665, -5.619, 16.226], [-20.322, -5.209, 16.374], [-11.822, -3.435, 16.284], [-14.54, -3.121, 16.259], [-17.292, -2.71, 16.343], [-12.55, -9.124, 16.358], [-11.455, -0.614, 16.389], [-14.046, -0.13, 16.331], [-16.956, 0.113, 16.215], [-12.2, -6.263, 16.348], [-15.646, -11.558, 16.223], [-11.06, 2.237, 16.179], [-13.719, 2.572, 16.29], [-16.5, 2.951, 16.284], [-13.217, 5.462, 16.29], [-8.86, -0.958, 16.312], [-14.123, -10.338, 18.083], [-16.854, -10.046, 18.061], [-13.75, -7.516, 18.07], [-16.455, -7.126, 18.068], [-19.194, -6.794, 18.09], [-10.616, -5.007, 18.056], [-13.371, -4.632, 18.049], [-16.091, -4.362, 18.032], [-18.764, -4.011, 18.063], [-10.238, -2.242, 18.074], [-13.006, -1.919, 18.048], [-15.712, -1.459, 18.032], [-18.385, -1.108, 18.068], [-7.173, 0.308, 18.05], [-9.843, 0.709, 18.023], [-12.573, 1.079, 18.041], [-15.322, 1.331, 18.057], [-12.229, 3.792, 18.063], [-14.92, 4.21, 18.057], [-15.306, -8.748, 19.864], [-18.024, -8.394, 19.864], [-14.918, -5.914, 19.864], [-17.636, -5.559, 19.864], [-20.354, -5.205, 19.864], [-11.812, -3.434, 19.864], [-14.53, -3.08, 19.864], [-17.248, -2.725, 19.864], [-12.588, -9.102, 19.864], [-11.424, -0.6, 19.864], [-14.142, -0.245, 19.864], [-16.859, 0.109, 19.864], [-12.2, -6.268, 19.864], [-15.695, -11.582, 19.864], [-11.035, 2.235, 19.864], [-13.753, 2.589, 19.864], [-16.471, 2.943, 19.864], [-13.365, 5.423, 19.864], [-8.706, -0.954, 19.864], [-14.142, -10.342, 21.758], [-16.859, -9.988, 21.758], [-13.753, -7.508, 21.758], [-16.471, -7.154, 21.758], [-19.189, -6.799, 21.758], [-10.647, -5.028, 21.758], [-13.365, -4.674, 21.758], [-16.083, -4.319, 21.758], [-18.801, -3.965, 21.758], [-10.259, -2.194, 21.758], [-12.977, -1.839, 21.758], [-15.695, -1.485, 21.758], [-18.413, -1.131, 21.758], [-7.152, 0.286, 21.758], [-9.87, 0.64, 21.758], [-12.588, 0.995, 21.758], [-15.306, 1.349, 21.758], [-12.2, 3.829, 21.758], [-14.918, 4.183, 21.758]]}, "run_times": ["search of a film's placings with PET-MAD (184 atoms): 371 s on 16 vCPUs (AMD EPYC).", "r²SCAN+rVV10 relaxation of a slab, 5 runs (76 to 184 atoms): 150 to 2,082 s each on 16 vCPUs (AMD EPYC, Intel Xeon).", "r²SCAN+rVV10 levels of a slab (184 atoms): 211 s on 16 vCPUs (AMD EPYC)."]}